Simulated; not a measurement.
{"formula": "Dy2(CO3)3", "space_group": "I2_13", "property": "refractive index and optical absorption", "method": {"name": "r²SCAN by independent particles, moved to HSE06's gap, without excitons, local fields, phonons or spin–orbit coupling", "program": "our DFT code", "known_error": "We have no test with 4f electrons held in the core, and in our tests on 54 other crystals with direct gaps over 1.2 eV, it missed the refractive index measured below the gap by 3% on average."}, "notes": ["The 4f electrons of Dy are held in the core, so every transition from or to them is missing, and the real crystal can absorb light below these onsets.", "The onsets share the error of HSE06's gap. In our tests on 19 crystals other than halides to which it gave over 6 eV, HSE06 missed the measured gap, mostly an edge of absorption, by 0.65 eV on average, and was usually too narrow.", "Coordinates of k are in the reciprocal axes of the conventional cell.", "The remaining notes are on the crystal's structure and ground state.", "Dy is calculated as trivalent, with its 4f electrons held in the core, so their moment and levels are left out. Its PAW file is pslibrary's, regenerated with an added f projector that was set by agreement with VASP.", "The gap in r²SCAN is usually too narrow, but the 4f levels that are left out, above all Pr's and Tb's, can really lie inside a wide gap, and make the real one narrower still."], "values": {"refractive_index_at_long_wavelengths": 1.63, "electronic_permittivity": 2.66, "refractive_index_at_589_nm": 1.65, "abbe_number": 61, "onset_of_direct_absorption_at_1_per_μm_eV": 7.86, "onset_above_band_gap_eV": 0.09, "onset_of_direct_absorption_at_10_per_μm_eV": 8.07, "direct_absorption_at_589_nm_per_μm": 0, "efficiency_of_an_ideal_solar_cell_0.5_μm_thick_by_direct_absorption_percent": 0.0}, "structure": {"cell": {"a": 9.097}, "sites": [["Dy", "8a", 0.0281, 0.0281, 0.0281], ["C", "12b", 0.3373, 0, 0.25], ["O", "12b", 0.4784, 0, 0.25], ["O", "24c", -0.0029, 0.1275, 0.2693]], "relaxed_in": "r²SCAN", "starting_structure": "a guess, made by putting other elements into another crystal's structure, and relaxing or resizing it with learned potentials"}, "ground_state": {"method": "r²SCAN", "program": "our DFT code", "energy_above_hull_meV_per_atom": 0, "magnetic_order_without_4f_moments": "none"}, "notes_on_the_results": {"notes": ["Every transition is moved up by 1.26 eV, which makes the least direct gap 7.86 eV, as in HSE06. The band gap in HSE06 is 7.77 eV, and without phonons nothing is absorbed between the two.", "The transition across r²SCAN's least direct gap, at a point near k = (0.56, 0, 0), is weak: its Kane energy 2|p|²/m is 0.13 eV, as a mean over polarisations. The first transition at that point whose mean Kane energy is 1 eV or more lies 0.49 eV higher.", "Up to 15 eV, the mean ε₂, smoothed by 0.1 eV, has peaks of 3.2 at 8.4 eV and 4.4 at 9.4 eV."]}, "run_times": {"this_property": ["Our DFT code, HSE06 single point with band energies (28 atoms, 3×3×3 k-mesh, bands at 5 k-points): 3.1 min on 16 vCPUs (Intel Xeon).", "Our DFT code, r²SCAN single point with independent-particle optics (28 atoms, 4×4×4 k-mesh, 201 bands, k·p interpolation between the k-points): 1.7 min on 4 vCPUs (Intel Xeon).", "Our DFT code, r²SCAN single point with independent-particle optics (28 atoms, 4×4×4 k-mesh, 1 k-point for the optics, 82 empty bands): 47 s on 4 vCPUs (Intel Xeon).", "Together these used 60 vCPU-minutes."]}}